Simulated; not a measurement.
{"material": "P6₃/mcm Y₅Si₃(10-10) on I4/mmm MoSi₂(101)", "family": "joints between two conductors", "design": {"substrate": "MoSi2", "film": "Y5Si3", "fit": 1}, "method": "One abrupt interface between two stoichiometric slabs in vacuum, at 0 K, with the film strained to the substrate. Indices are on the axes of each space group's standard setting. Each crystal was relaxed beforehand in r²SCAN+rVV10 in VASP. The learned potential PET-MAD ranked its faces and endings, and with D3 chose the arrangement, and but for magnetic metals and some other magnets set the film's thinning and inner displacements and each slab's far face, which DFT holds as they are. r²SCAN+rVV10 in our DFT code (PAW, 480 eV, dipole correction) relaxed up to 6 Å on each side of the interface, and the same atoms of each slab alone, for up to three pairs of endings. The values are those of the pair with the highest work of separation less the cost of its two cuts, which is the potential's less what the bare slabs gain in DFT.", "check_against_measurements": {"summary": "The works were compared with published values for 30 pairs. The 6 pairs of solid elements, whose values rest on estimated surface energies, were 0.27 J/m² off (root mean square), but the 24 of a metal on a carbide, nitride or boride, mostly measured as liquid drops and then raised by 28% (the median by which the solid metals' calculated surface energies exceed their liquids' measured surface tensions), were 1.3 J/m² too high on average, and their differences hardly beat predicting none (1.15 against 1.26 J/m²). The work functions of 41 faces, nearly all of elements, were 0.31 eV off, and 0.11 eV too low on average. Works between other compounds, and the distance, are unchecked. About a fifth of the library was added after this comparison: most of its magnets, ordered alloys and semimetals, every crystal of over 24 atoms, and those with Pr, Nd or a noble gas.", "properties": {"work of separation": {"bar": "missed, with an error in a change of 1.18 J/m², against a bar of 0.45 and 1.44 for predicting no change", "least_change_taken_as_resolved": "1.45 J/m²"}, "contact potential": {"bar": "missed, with an error in a change of 0.41 eV, against a bar of 0.30 and 0.82 for predicting no change", "least_change_taken_as_resolved": "0.45 eV"}}}, "warnings": ["Nothing tests how far the two crystals would react in time, or whether this interface could be grown. Other faces, endings or oxygen contents can give very different values."], "substrate": {"formula": "MoSi2", "space_group": "I4/mmm", "lattice_lengths_A": [3.198, 3.198, 7.817], "face": "(101)", "cells_in_the_ending": 1, "outer_planes_before_relaxing": "Si, Mo at 1.0 Å, Si at 2.0 Å, Si at 3.0 Å", "on_the_relaxed_bare_face": "each element's outermost atom lies at a depth of 0.0 Å for Si and 0.9 Å for Mo", "bare_work_function_eV": 5.12}, "film": {"formula": "Y5Si3", "space_group": "P6_3/mcm", "lattice_lengths_A": [8.437, 8.437, 6.378], "face": "(10-10)", "cells_in_the_ending": 1, "outer_planes_before_relaxing": "Y₂, Y₂ at 0.7 Å, Si₂ at 1.1 Å, Si₂ at 2.6 Å", "on_the_relaxed_bare_face": "each element's outermost atom lies at a depth of 0.0 Å for Y and 0.8 Å for Si", "note": "The lattice lengths are the unstrained crystal's, and the bare levels the strained film's.", "bare_work_function_eV": 3.01}, "fit": "1 cell of Y₅Si₃(10-10) on 4 of MoSi₂(101), with [0001] along [010], in 54.0 Å² and 80 atoms; the film is strained by +0.3% and +0.1% in the plane and +0.1% along its normal", "values": {"work_of_separation_J_per_m2": 3.34, "shortest_distance_across_A": 2.68, "contact_potential_eV": -2.12}, "standard_errors": {"contact_potential_eV": 0.67, "shortest_distance_across_A": 0.19}, "definitions": {"work_of_separation_J_per_m2": "The energy to part the interface into two relaxed slabs, with the film still strained.", "shortest_distance_across_A": "The shortest distance between an atom of the substrate and one of the film.", "contact_potential_eV": "The film's work function less the substrate's, on the bare faces that join.", "standard_errors": "Rough allowances for tied endings, a field in a slab, charge in r²SCAN's bands or a semimetal's gap on the k-mesh. They aren't statistical, and leave out the method's own error."}, "search": ["the learned potential PET-MAD, with D3's dispersion, relaxed 30 placings of 3 pairs of endings, and has a work of separation of 3.50 J/m² for this one", "MoSi₂ ends, before relaxing and in one cell of its face, in Si, Mo at 1.0 Å, Si at 2.0 Å, Si at 3.0 Å", "Y₅Si₃ ends, before relaxing and in one cell of its face, in Y₂, Y₂ at 0.7 Å, Si₂ at 1.1 Å, Si₂ at 2.6 Å"], "other_endings": ["in the same DFT with Y₅Si₃ ending in Si₂, Y₂ at 0.4 Å, Y₂ at 1.1 Å, Y₂Si₂ at 2.9 Å, which ranks 0.02 J/m² behind: contact potential −0.78 eV and work of separation 3.34 J/m², with a bare work function of 4.34 eV for Y₅Si₃ and Si–Si nearest across (its joined cell's furthest atom, of Y, moved 0.43 Å)", "in the same DFT with Y₅Si₃ ending in Y₂Si₂, Y₂ at 1.8 Å, Y₂ at 2.4 Å, Si₂ at 2.9 Å, which ranks 0.55 J/m² behind: contact potential −2.09 eV and work of separation 2.79 J/m², with a bare work function of 3.04 eV for Y₅Si₃ and Si–Si nearest across (its joined cell's furthest atom, of Si, moved 0.38 Å)", "another pair of endings ties with the first, in this ranking or in the potential's alone, so its values could have come first"], "bonding": "shortest distance across 2.68 Å (Y–Si, the film's atom first); contacts within 1.17 times their covalent radii and 0.7 Å of both atoms' shortest: Y–Si 22.2 per nm² at 2.68–3.27 Å, Y–Mo 13.0 per nm² at 3.07–3.39 Å", "structure": {"cell_A": [[-6.396, 0.0, 0.0], [0.0, -8.446, 0.0], [0.0, 0.0, 38.4]], "symbols": "Si Mo Si Si Mo Si Si Mo Si Si Mo Si Si Mo Si Si Mo Si Si Mo Si Si Mo Si Si Mo Si Si Mo Si Si Mo Si Si Mo Si Si Mo Si Si Mo Si Si Mo Si Si Mo Si Y Y Si Si Y Y Y Y Si Si Si Si Y Y Y Y Y Y Si Si Y Y Y Y Si Si Si Si Y Y Y Y", "substrate_atoms": 48, "positions_from_the_learned_potential_A": [[-3.2, -1.15, 6.75], [-3.2, -3.58, 7.64], [-1.6, -1.81, 8.55], [-1.6, -4.22, 9.52], [-3.2, -2.43, 10.54], [-1.6, -0.62, 11.51], [-1.6, -3.02, 12.5], [-3.21, -1.21, 13.47], [-3.23, -3.65, 14.49], [-1.65, -1.8, 15.39], [-4.81, -4.21, 16.47], [-2.8, -2.78, 17.65], [-1.6, -5.37, 6.75], [-1.6, -7.8, 7.64], [-6.39, -6.04, 8.55], [-6.4, -8.44, 9.52], [-1.6, -6.65, 10.54], [-6.4, -4.85, 11.51], [-0.0, -7.24, 12.49], [-1.6, -5.44, 13.44], [-1.63, -7.84, 14.46], [-6.33, -6.04, 15.4], [-3.19, -8.4, 16.41], [-1.49, -6.58, 17.22], [-6.4, -1.15, 6.75], [-6.39, -3.58, 7.64], [-4.8, -1.81, 8.55], [-4.8, -4.22, 9.52], [-0.0, -2.43, 10.54], [-4.8, -0.62, 11.51], [-4.79, -3.01, 12.5], [-6.39, -1.22, 13.45], [-6.36, -3.63, 14.46], [-4.75, -1.82, 15.52], [-1.58, -4.29, 16.26], [-0.19, -2.49, 17.24], [-4.8, -5.37, 6.75], [-4.8, -7.8, 7.64], [-3.2, -6.04, 8.55], [-3.2, -8.44, 9.52], [-4.8, -6.65, 10.54], [-3.2, -4.85, 11.51], [-3.2, -7.24, 12.49], [-4.79, -5.43, 13.47], [-4.78, -7.88, 14.48], [-3.26, -6.04, 15.49], [-0.02, -0.04, 16.27], [-5.15, -6.92, 17.67], [-4.94, -6.79, 31.65], [-1.73, -3.15, 31.65], [-4.93, -3.98, 31.46], [-1.73, -5.97, 31.46], [-4.93, -1.78, 29.82], [-1.73, -8.16, 29.82], [-0.13, -4.97, 29.13], [-3.32, -4.97, 29.12], [-1.73, -2.39, 28.83], [-4.92, -7.54, 28.84], [-4.92, -3.29, 27.16], [-1.73, -6.64, 27.17], [-0.13, -0.75, 26.75], [-3.33, -0.74, 26.75], [-1.73, -3.94, 26.09], [-4.93, -6.0, 26.09], [-4.93, -2.91, 24.31], [-1.73, -7.02, 24.31], [-4.93, -8.3, 24.31], [-1.73, -1.64, 24.31], [-5.06, -5.87, 22.6], [-1.87, -4.06, 22.58], [-0.12, -1.02, 21.95], [-3.32, -0.44, 21.94], [-1.34, -6.7, 21.31], [-4.56, -3.23, 21.29], [-5.4, -7.34, 20.22], [-2.37, -2.63, 20.18], [-0.17, -4.57, 19.29], [-3.31, -5.43, 19.24], [-1.45, -0.21, 18.97], [-4.71, -1.32, 18.84]], "relaxed_positions_A": [[-3.2, -1.15, 6.75], [-3.2, -3.58, 7.64], [-1.6, -1.81, 8.55], [-1.6, -4.22, 9.52], [-3.2, -2.43, 10.54], [-1.6, -0.62, 11.51], [-1.6, -3.03, 12.5], [-3.21, -1.23, 13.47], [-3.23, -3.66, 14.5], [-1.64, -1.83, 15.41], [-4.81, -4.25, 16.51], [-2.88, -2.71, 17.56], [-1.6, -5.37, 6.75], [-1.6, -7.8, 7.64], [-6.39, -6.04, 8.55], [-6.4, -8.44, 9.52], [-1.6, -6.65, 10.54], [-6.4, -4.85, 11.51], [-0.0, -7.25, 12.5], [-1.61, -5.45, 13.46], [-1.62, -7.86, 14.47], [-6.34, -6.07, 15.43], [-3.19, -8.45, 16.45], [-1.52, -6.6, 17.22], [-6.4, -1.15, 6.75], [-6.39, -3.58, 7.64], [-4.8, -1.81, 8.55], [-4.8, -4.22, 9.52], [-0.0, -2.43, 10.54], [-4.8, -0.62, 11.51], [-4.8, -3.03, 12.5], [-6.39, -1.23, 13.46], [-6.37, -3.65, 14.48], [-4.77, -1.85, 15.53], [-1.58, -4.3, 16.3], [-0.17, -2.5, 17.26], [-4.8, -5.37, 6.75], [-4.8, -7.8, 7.64], [-3.2, -6.04, 8.55], [-3.2, -8.44, 9.52], [-4.8, -6.65, 10.54], [-3.2, -4.85, 11.51], [-3.2, -7.25, 12.5], [-4.79, -5.45, 13.47], [-4.78, -7.89, 14.49], [-3.25, -6.07, 15.5], [-0.02, -0.06, 16.31], [-5.07, -6.89, 17.63], [-4.92, -6.75, 31.74], [-1.71, -3.11, 31.74], [-4.91, -3.94, 31.54], [-1.71, -5.93, 31.55], [-4.91, -1.75, 29.91], [-1.71, -8.12, 29.91], [-0.11, -4.93, 29.21], [-3.31, -4.94, 29.21], [-1.71, -2.36, 28.92], [-4.9, -7.51, 28.92], [-4.91, -3.26, 27.25], [-1.71, -6.61, 27.25], [-0.11, -0.71, 26.83], [-3.31, -0.71, 26.83], [-1.71, -3.91, 26.18], [-4.91, -5.96, 26.18], [-4.91, -2.88, 24.4], [-1.71, -6.99, 24.4], [-4.91, -8.26, 24.4], [-1.71, -1.61, 24.4], [-5.06, -5.83, 22.65], [-1.87, -4.03, 22.62], [-0.09, -1.0, 22.01], [-3.3, -0.43, 22.04], [-1.29, -6.68, 21.35], [-4.53, -3.2, 21.36], [-5.37, -7.33, 20.29], [-2.34, -2.59, 20.22], [-0.14, -4.54, 19.36], [-3.29, -5.37, 19.31], [-1.47, -0.18, 19.01], [-4.73, -1.31, 18.91]], "largest_force_eV_per_A": 0.014}, "run_times": ["structure search with the learned potential PET-MAD and D3 (80 atoms): 137 s on 16 vCPUs (Intel Xeon).", "r²SCAN+rVV10 relaxation of a slab in our DFT code, 7 runs (32 to 80 atoms): 32 to 168 s each on 16 vCPUs (AMD EPYC, Intel Xeon).", "r²SCAN+rVV10 single point of a slab in our DFT code, 7 runs (32 to 80 atoms): 34 to 118 s each on 16 vCPUs (Intel Xeon)."]}